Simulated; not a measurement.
{"formula": "Mg5Au4Bi", "space_group": "P4/mmm", "property": "orbital make-up of the electronic states", "method": {"name": "r²SCAN, with Löwdin's projections of the states", "program": "our DFT code", "known_error": "In our tests on 61 crystals, our DFT code and VASP agreed within 0.05 eV on a centre and 1 point on a share nine times in ten, but another choice of orbitals often changes a share by 10 to 60% of itself, and typically moves a centre by 0.1 eV, or by 0.3 for an early metal's d and 0.7 for a metal's p."}, "notes": ["Our DFT code projects the states on free atoms' orbitals, made orthogonal by Löwdin's method, and our own script averages over energy, so counts and shares are approximate.", "A shell's centre is the mean energy of the middle 80% of its filled states, over all its element's atoms, and its marks are the means around their 10% and 90% points. Its count includes its share of the bonds, so a formally empty shell has one too.", "Energies are from the Fermi level, and states are counted down to −12 eV, or −17 for Bi 6s and Bi 6p. A shell may have gaps between its marks, so its centre is a mean and needn't be a level. Weight in a distant band can pull a mark far out, and the centre too.", "Densities of states are of both spins, and are converged to about 5%, except beside narrow peaks and in dips. Those at the Fermi level are averaged over about 0.1 eV, so beside a steep edge they take in its tail.", "These states are calculated without spin–orbit coupling, which would split Au 5d and Bi 6p."], "caution": "Some of these results are doubtful; see the notes after them.", "values": {"filled_shells": {"Au 5d": {"electrons_per_atom": 9.8, "centre_eV": -5.1, "lower_mark_eV": -6.1, "upper_mark_eV": -4.0}, "Bi 6s": {"electrons_per_atom": 1.9, "centre_eV": -11.13, "lower_mark_eV": -12.8, "upper_mark_eV": -5.8}, "Bi 6p": {"electrons_per_atom": 3.8, "centre_eV": -3.1, "lower_mark_eV": -6.4, "upper_mark_eV": -0.8}}, "states_at_the_fermi_level_per_eV_per_atom": 0.31, "mean_states_per_eV_per_atom_in_ranges_from_the_fermi_level": {"−1.5 to 0 eV": 0.29, "−0.3 to 0 eV": 0.3, "0 to 0.3 eV": 0.32, "0 to 1.5 eV": 0.29}, "shares_at_the_fermi_level_percent": {"Bi 6p": 15, "Au 5d": 6, "Bi 6s": 1, "the rest": 78}, "states_at_the_fermi_level_per_eV_per_atom_of_its_element": {"Au 5d": 0.048, "Bi 6s": 0.027, "Bi 6p": 0.49}}, "structure": {"cell": {"a": 3.32, "c": 17.554}, "sites": [["Mg", "1a", 0, 0, 0], ["Mg", "2g", 0, 0, 0.1818], ["Mg", "2g", 0, 0, 0.3618], ["Au", "2h", 0.5, 0.5, 0.0912], ["Au", "2h", 0.5, 0.5, 0.2737], ["Bi", "1d", 0.5, 0.5, 0.5]], "relaxed_in": "r²SCAN", "starting_structure": "a calculated one from the Alexandria database"}, "ground_state": {"method": "r²SCAN", "program": "our DFT code", "energy_above_hull_meV_per_atom": 39, "magnetic_order": "none"}, "notes_on_the_results": {"notes": ["Within 1.5 eV of the Fermi level the density of states, per eV and atom and averaged over about 0.1 eV, is highest (0.33) at the upper end of that range. Within 1.5 eV of the Fermi level it is lowest (0.26) at −0.45 eV.", "The rest of the states lies in shells that aren't named, such as most elements' outer s, or in no orbital, as between the atoms. At the Fermi level it is so large that the named shells are a poor description. Most metals' empty p shells aren't projected on, so their neighbours' counts and shares take in part of that weight."]}, "run_times": {"this_property": ["Our DFT code, r²SCAN single point with density of states (10 atoms, 363 k-points, 1,600-point k-mesh for the density of states): 17 s on 16 vCPUs (AMD EPYC)."]}}